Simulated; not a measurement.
{"formula": "TlPbI3", "space_group": "Cmcm", "property": "an insulator's quasiparticle gap, with spin–orbit coupling", "method": {"name": "G₀W₀ with spin–orbit coupling, starting from the crystal as relaxed in r²SCAN+rVV10", "program": "dft", "run_in": "G₀W₀ with spin–orbit coupling", "as_run": ["G₀W₀ from r²SCAN, by the DFT code, on the structure that r²SCAN+rVV10 relaxed in the DFT code, with the screening's full dependence on frequency and without phonons. Each band edge is then moved as spin–orbit coupling moves it in r²SCAN."], "by_quantity": ["band gap, least direct gap: G₀W₀ from r²SCAN, plus r²SCAN's shift by spin–orbit coupling"], "in_general": "One step of many-body perturbation theory corrects the band edges, usually r²SCAN's. With elements beyond Ni, each then moves as spin–orbit coupling moves it in r²SCAN. Excitons and phonons are left out. On 23 heavy-atom crystals it missed measured gaps by 0.2 eV on average and 0.9 at worst, mostly too wide. Beyond those, CsF's was 0.8 too narrow. Copper's filled d levels make gaps about 1 eV too narrow, probably partly because our basis is incomplete. The DFT code calculates the quasiparticle levels, and r²SCAN's with and without the coupling. Our own scripts extrapolate the first in plane waves and k-points, interpolate them onto the crystal's denser bands, and add the coupling's effect.", "caveats": ["No parameter was fitted to measurement, but r²SCAN is G₀W₀'s usual start here because it came nearest to measured gaps in tests, which may have included this crystal."]}, "notes": ["G₀W₀ from r²SCAN, by the DFT code, on the structure that r²SCAN+rVV10 relaxed in the DFT code, with the screening's full dependence on frequency and without phonons. Each band edge is then moved as spin–orbit coupling moves it in r²SCAN."], "structure": {"cell": {"a": 4.617, "b": 14.915, "c": 11.796}, "sites": [["Tl", "4c", 0, 0.2473, 0.25], ["Pb", "4a", 0, 0, 0], ["I", "4c", 0, 0.919, 0.25], ["I", "8f", 0, 0.356, 0.5583]], "relaxed_in": "r²SCAN+rVV10", "starting_structure": "a measured one from the Crystallography Open Database"}, "values": {"band_gap_by_G₀W₀_plus_r²SCAN's_shift_by_spin–orbit_coupling_in_eV": 2.56, "least_direct_gap_by_G₀W₀_plus_r²SCAN's_shift_by_spin–orbit_coupling_in_eV": 2.56, "excess_of_the_least_direct_gap_over_the_band_gap_by_G₀W₀_plus_r²SCAN's_shift_by_spin–orbit_coupling_in_eV": 0}, "notes_on_the_results": {"notes": ["Band gap in G₀W₀, with spin–orbit coupling: 2.56 eV, direct, at the zone-boundary point k = (0, 1, 0). Here k is in the reciprocal axes of the conventional cell. Without the coupling the band gap is 3.36 eV. The steps and the error that follow are of that gap.", "In r²SCAN without rVV10, G₀W₀'s two edge states lie 2.48 eV apart. With bare exact exchange in place of r²SCAN's exchange and correlation they would lie 8.0 eV apart, so screening takes back 4.6 eV. The quasiparticles' weights Z are 0.77 at the top and 0.80 at the bottom.", "Convergence: 12 k-points, with the screening and the empty bands cut off at 100 eV, give an unconverged 3.21 eV. Extrapolating the mesh, from 6 and 12 points, changes that by +0.02 eV. Extrapolating the basis, by runs with harder PAW files and cutoffs of up to 260 eV on a coarser mesh, and by a remainder that is fitted to higher cutoffs in small cells, changes it by +0.13 eV. The numerical error is about ±0.06 eV, mostly from the basis."], "on_the_method": {"caveats": ["The numerical error is about ±0.06 eV, mostly from the basis."], "uncertainty_of_the_calculation": {"band gap": "0.06 eV"}}}, "run_times": {"this_calculation": ["G₀W₀@r²SCAN quasiparticle energies with their ground state, 3 runs (10 atoms): from 56 s (4 k-points, 1,000 bands, 100 eV screening cutoff) to 92 s (4 k-points, 1,086 bands, 105 eV screening cutoff) on 4 vCPUs (AMD EPYC), summing to 4.0 min.", "G₀W₀@r²SCAN quasiparticle energies with their ground state, 2 runs (10 atoms): 14 s (12 k-points, 1,000 bands, 100 eV screening cutoff) and 51 s (4 k-points, 2,049 bands, 165 eV screening cutoff) on 16 vCPUs (AMD EPYC).", "G₀W₀@r²SCAN quasiparticle energies with their ground state (10 atoms, 4 k-points, 3,960 bands, 260 eV screening cutoff): 91 s on 60 vCPUs (AMD EPYC).", "r²SCAN+rVV10 single point with band energies (10 atoms, 24 k-points, bands at 4 k-points): 19 s on 4 vCPUs (AMD EPYC).", "r²SCAN single point, 2 runs (10 atoms): 16 s (24 k-points) and 33 s (96 k-points) on 4 vCPUs (AMD EPYC).", "r²SCAN single point with band energies, 2 runs (10 atoms, 24 k-points): 17 s (bands at 4 k-points) and 40 s (bands at 49 k-points) on 4 vCPUs (AMD EPYC).", "r²SCAN+SOC single point with band energies (10 atoms, 24 k-points, with a search for the band edges over many further k-points): 29 s on 16 vCPUs (AMD EPYC).", "Together these used 2.3 vCPU-hours."]}}